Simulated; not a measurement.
{"formula": "In2AlF9", "space_group": "P321", "property": "relaxed structure and formation energy", "method": {"name": "r²SCAN", "program": "dft", "known_error": "On oxides and halides in our tests, it missed measured formation enthalpies by 0.07 eV per atom and volumes by 1% on average. Its competing phases and elements may have used any of our builds. Put on one zero, their energies agreed within 0.13 meV per atom in nine of ten, but about one magnetic run in fifty ended in another state."}, "notes": ["A learned potential took the relaxation's first steps, and DFT finished it. No distortion of lower symmetry was looked for, except any that an order of spins or orbitals brings, so the crystal may be unstable against one.", "The hull is built from a list of measured and predicted phases of these elements, in the same method. Most of those were relaxed by a learned potential and then loosely by DFT, which in a few left the potential's cell as it was.", "A label such as F1 counts that element's sites, in the structure's order.", "The formation energy is relative to tetragonal In, fcc Al and F₂ molecules.", "Our list of phases has no other structure of this formula, so none was compared.", "The gap of a halide in r²SCAN is typically 25 to 35% too narrow, by our tests."], "structure": {"cell": {"a": 5.542, "c": 6.933}, "sites": [["In", "2d", "1/3", "2/3", 0.3164], ["Al", "1a", 0, 0, 0], ["F", "3f", 0.5434, 0, 0.5], ["F", "6g", 0.1501, 0.3089, 0.1491]], "relaxed_in": "r²SCAN", "before_relaxation": {"source": "a calculated one, made by putting other elements into a structure from the Materials Project or the Crystallography Open Database and relaxing it with the learned potential PET-OMat", "space_group": "P321", "cell": {"a": 5.613, "c": 7.022}, "sites": [["In", "2d", "1/3", "2/3", 0.3165], ["Al", "1a", 0, 0, 0], ["F", "3f", 0.5462, 0, 0.5], ["F", "6g", 0.1491, 0.3086, 0.149]]}}, "values": {"formation_energy_eV_per_atom": -3.133, "energy_above_hull_meV_per_atom": 27, "cohesive_energy_eV_per_atom": 4.49, "band_gap_eV": 5.54, "gap_is_direct": false, "least_direct_gap_eV": 5.66, "density_g_per_cm3": 3.85, "volume_Å3_per_atom": 15.37, "magnetic_order": "none", "dimensions_of_bonding": 3, "is_polar": false, "nearest_neighbours_Å": {"Al–F": 1.81, "In–F": 2.06}, "neighbours": {"In": "6 F (3 at 2.06 and 3 at 2.07 Å) [InF₆ octahedron, angles 86 to 96°]", "Al": "6 F at 1.81 Å [AlF₆ octahedron]", "F1": "2 In at 2.06 Å (167° apart)", "F2": "1 Al at 1.81 Å and 1 In at 2.07 Å (Al–F–In 178°)"}, "shortest_distances_of_other_pairs_Å": {"In–Al": 3.88}, "lowest_mixture_of_other_formulas": [{"formula": "InAlF6", "space_group": "R-3", "share_of_atoms": 0.667, "formation_energy_eV_per_atom": -3.337, "structure_is_from": "Alexandria"}, {"formula": "InF3", "space_group": "R-3c", "share_of_atoms": 0.333, "formation_energy_eV_per_atom": -2.804, "structure_is_from": "the Materials Project"}], "energy_above_that_mixture_meV_per_atom": 27}, "notes_on_the_results": {"notes": ["Through its 6 F, In shares corners with 3 In (In–F–In 167°) and 3 Al. Through its 6 F, Al shares corners with 6 In.", "No moments survive from a start with parallel spins.", "The band gap is indirect, from A to Γ. The least direct gap lies at Γ."]}, "run_times": {"relaxation_and_ground_state": ["r²SCAN single point, 2 runs (12 atoms): 14 s (4×4×4 k-mesh, spin-polarised) and 14 s (288 k-points) on 4 vCPUs (AMD EPYC).", "r²SCAN relaxation (12 atoms, 4×4×4 k-mesh, 5 steps): 16 s on 4 vCPUs (AMD EPYC).", "r²SCAN single point with band energies, 2 runs (12 atoms, 4×4×4 k-mesh): 9 s (bands at 6 k-points) and 13 s (bands at 38 k-points) on 4 vCPUs (AMD EPYC).", "Together these used 4.4 vCPU-minutes."]}}